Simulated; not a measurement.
{"series": "on several surfaces: InMe₂(dmp) binds at X–H and loses Me as CH₄", "what_changes": "the surface", "about": "These values are gathered from the members' own records, and the series may have further members that aren't given here. A pair of members is compared in the methods that have both. The methods disagree on it if two put it in opposite orders, each by more than any stated margin, and it's otherwise too close to tell if one is within that margin. Signs are counted likewise. A percentage is null where the mean size is within the margin. Agreement between methods doesn't show that they're right.", "quantities": [{"quantity": "the barrier from the lowest earlier minimum on the surface to the saddle, in eV", "methods_and_checks": ["Plane-wave PAW DFT on slabs in the DFT code, with no zero-point terms. A learned potential proposed the structures, r²SCAN+rVV10 converged them, and any other method is a single point on those. This sort of step missed our check against measurements. Against 4 measured apparent activation energies, of silanes with silica's OH and of water with Al–CH₃, with zero-point terms added, r²SCAN+rVV10 was off by 0.27 eV on average (31% of their mean size), and too low in 2. On the same structures the error was 0.26 eV (30%) in HSE06-D3(BJ), 0.28 eV (33%) in rev-vdW-DF2, 0.48 eV (56%) in RPBE. Of 5 differences over 0.3 eV between those cases, r²SCAN+rVV10 had the right sign in 3, and was off by 0.45 eV (55%) on average. One reference was measured in supercritical CO₂, and one is our slope through two measured rates. No barrier of a metal precursor, or on a nitride, was checked. As a rough test of energies, one molecule's ligand exchanges in r²SCAN+rVV10 released this share of a whole cycle's measured heat, which includes the film's condensation: 72% for Al₂O₃. RPBE has no dispersion term, so can put a state that dispersion binds, as it does a large adsorbed molecule, far too high. The methods' agreement is therefore also counted without it."], "members": [{"member": "hydroxylated bixbyite In₂O₃(111), with 3.4 bridging OH per nm²", "note": "Its own record lists a doubt. Its path starts with a bond already parted, so its barrier may be only a later part's.", "r²SCAN+rVV10": 0.75, "HSE06-D3(BJ)": 0.87, "rev-vdW-DF2": 0.64, "RPBE": 0.64}, {"member": "hydroxylated rutile SnO₂(110), with 4.7 terminal OH and 4.7 bridging OH per nm²", "note": "Its own record lists a doubt. Its path starts with a bond already parted, so its barrier may be only a later part's.", "r²SCAN+rVV10": 0.28, "HSE06-D3(BJ)": 0.29, "rev-vdW-DF2": 0.31, "RPBE": 0.81}, {"member": "hydroxylated wurtzite ZnO(0001), with 5.6 bridging OH per nm²", "note": "Its own record lists a doubt. Its barrier is out of a deeper well, in which a ligand has passed to the surface.", "r²SCAN+rVV10": 0.98, "HSE06-D3(BJ)": 1.05, "rev-vdW-DF2": 0.95, "RPBE": 1.06, "ωB97M-V": 1.15}, {"member": "hydroxylated β-Ga₂O₃(010), with 5.8 terminal OH and 5.8 bridging OH per nm²", "note": "Its value was withheld."}], "agreement": {"margin": 0.03, "all methods but RPBE": {"on_each_member's_sign": {"agree": 3, "disagree": 0}, "on_each_pair's_order": {"agree": 3, "disagree": 0}}, "all methods": {"on_each_member's_sign": {"agree": 3, "disagree": 0}, "on_each_pair's_order": {"agree": 2, "disagree": 1}}, "HSE06-D3(BJ) against r²SCAN+rVV10": {"on_each_member's_sign": {"agree": 3, "disagree": 0}, "on_each_pair's_order": {"agree": 3, "disagree": 0}, "mean_difference": 0.0667, "mean_absolute_difference_as_percent_of_the_mean_size": 10.0, "mean_absolute_difference_in_changes_between_members_as_percent_of_their_mean_size": 15.7}, "rev-vdW-DF2 against r²SCAN+rVV10": {"on_each_member's_sign": {"agree": 3, "disagree": 0}, "on_each_pair's_order": {"agree": 3, "disagree": 0}, "mean_difference": -0.0367, "mean_absolute_difference_as_percent_of_the_mean_size": 8.5, "mean_absolute_difference_in_changes_between_members_as_percent_of_their_mean_size": 20.0}, "RPBE against r²SCAN+rVV10": {"on_each_member's_sign": {"agree": 3, "disagree": 0}, "on_each_pair's_order": {"agree": 2, "disagree": 1}, "mean_difference": 0.167, "mean_absolute_difference_as_percent_of_the_mean_size": 35.8, "mean_absolute_difference_in_changes_between_members_as_percent_of_their_mean_size": 91.4}}}, {"quantity": "the largest rise on the whole way from the reactants to the products, any desorption included, in eV", "methods_and_checks": ["Plane-wave PAW DFT on slabs in the DFT code, with no zero-point terms. A learned potential proposed the structures, r²SCAN+rVV10 converged them, and any other method is a single point on those. This sort of step missed our check against measurements. Against 4 measured apparent activation energies, of silanes with silica's OH and of water with Al–CH₃, with zero-point terms added, r²SCAN+rVV10 was off by 0.27 eV on average (31% of their mean size), and too low in 2. On the same structures the error was 0.26 eV (30%) in HSE06-D3(BJ), 0.28 eV (33%) in rev-vdW-DF2, 0.48 eV (56%) in RPBE. Of 5 differences over 0.3 eV between those cases, r²SCAN+rVV10 had the right sign in 3, and was off by 0.45 eV (55%) on average. One reference was measured in supercritical CO₂, and one is our slope through two measured rates. No barrier of a metal precursor, or on a nitride, was checked. As a rough test of energies, one molecule's ligand exchanges in r²SCAN+rVV10 released this share of a whole cycle's measured heat, which includes the film's condensation: 72% for Al₂O₃. RPBE has no dispersion term, so can put a state that dispersion binds, as it does a large adsorbed molecule, far too high. The methods' agreement is therefore also counted without it."], "members": [{"member": "hydroxylated bixbyite In₂O₃(111), with 3.4 bridging OH per nm²", "note": "Its own record lists a doubt. Its path starts with a bond already parted, so its barrier may be only a later part's.", "r²SCAN+rVV10": 0.75, "HSE06-D3(BJ)": 0.87, "rev-vdW-DF2": 0.64, "RPBE": 0.84}, {"member": "hydroxylated rutile SnO₂(110), with 4.7 terminal OH and 4.7 bridging OH per nm²", "note": "Its own record lists a doubt. Its path starts with a bond already parted, so its barrier may be only a later part's.", "r²SCAN+rVV10": 0.28, "HSE06-D3(BJ)": 0.29, "rev-vdW-DF2": 0.31, "RPBE": 1.23}, {"member": "hydroxylated wurtzite ZnO(0001), with 5.6 bridging OH per nm²", "note": "Its own record lists a doubt. Its barrier is out of a deeper well, in which a ligand has passed to the surface.", "r²SCAN+rVV10": 0.98, "HSE06-D3(BJ)": 1.05, "rev-vdW-DF2": 0.95, "RPBE": 1.06, "ωB97M-V": 1.15}, {"member": "hydroxylated β-Ga₂O₃(010), with 5.8 terminal OH and 5.8 bridging OH per nm²", "note": "Its value was withheld."}], "agreement": {"margin": 0.03, "all methods but RPBE": {"on_each_member's_sign": {"agree": 3, "disagree": 0}, "on_each_pair's_order": {"agree": 3, "disagree": 0}}, "all methods": {"on_each_member's_sign": {"agree": 3, "disagree": 0}, "on_each_pair's_order": {"agree": 1, "disagree": 2}}, "HSE06-D3(BJ) against r²SCAN+rVV10": {"on_each_member's_sign": {"agree": 3, "disagree": 0}, "on_each_pair's_order": {"agree": 3, "disagree": 0}, "mean_difference": 0.0667, "mean_absolute_difference_as_percent_of_the_mean_size": 10.0, "mean_absolute_difference_in_changes_between_members_as_percent_of_their_mean_size": 15.7}, "rev-vdW-DF2 against r²SCAN+rVV10": {"on_each_member's_sign": {"agree": 3, "disagree": 0}, "on_each_pair's_order": {"agree": 3, "disagree": 0}, "mean_difference": -0.0367, "mean_absolute_difference_as_percent_of_the_mean_size": 8.5, "mean_absolute_difference_in_changes_between_members_as_percent_of_their_mean_size": 20.0}, "RPBE against r²SCAN+rVV10": {"on_each_member's_sign": {"agree": 3, "disagree": 0}, "on_each_pair's_order": {"agree": 1, "disagree": 2}, "mean_difference": 0.373, "mean_absolute_difference_as_percent_of_the_mean_size": 55.7, "mean_absolute_difference_in_changes_between_members_as_percent_of_their_mean_size": 124.3}}}, {"quantity": "the saddle's energy from the gas, in eV", "methods_and_checks": ["Plane-wave PAW DFT on slabs in the DFT code, with no zero-point terms. A learned potential proposed the structures, r²SCAN+rVV10 converged them, and any other method is a single point on those. This sort of step missed our check against measurements. Against 4 measured apparent activation energies, of silanes with silica's OH and of water with Al–CH₃, with zero-point terms added, r²SCAN+rVV10 was off by 0.27 eV on average (31% of their mean size), and too low in 2. On the same structures the error was 0.26 eV (30%) in HSE06-D3(BJ), 0.28 eV (33%) in rev-vdW-DF2, 0.48 eV (56%) in RPBE. Of 5 differences over 0.3 eV between those cases, r²SCAN+rVV10 had the right sign in 3, and was off by 0.45 eV (55%) on average. One reference was measured in supercritical CO₂, and one is our slope through two measured rates. No barrier of a metal precursor, or on a nitride, was checked. As a rough test of energies, one molecule's ligand exchanges in r²SCAN+rVV10 released this share of a whole cycle's measured heat, which includes the film's condensation: 72% for Al₂O₃. RPBE has no dispersion term, so can put a state that dispersion binds, as it does a large adsorbed molecule, far too high. The methods' agreement is therefore also counted without it."], "members": [{"member": "hydroxylated bixbyite In₂O₃(111), with 3.4 bridging OH per nm²", "note": "Its own record lists a doubt. Its path starts with a bond already parted, so its barrier may be only a later part's.", "r²SCAN+rVV10": -0.71, "HSE06-D3(BJ)": -0.72, "rev-vdW-DF2": -0.56, "RPBE": 0.84}, {"member": "hydroxylated rutile SnO₂(110), with 4.7 terminal OH and 4.7 bridging OH per nm²", "note": "Its own record lists a doubt. Its path starts with a bond already parted, so its barrier may be only a later part's.", "r²SCAN+rVV10": -0.41, "HSE06-D3(BJ)": -0.47, "rev-vdW-DF2": -0.2, "RPBE": 1.23}, {"member": "hydroxylated wurtzite ZnO(0001), with 5.6 bridging OH per nm²", "note": "Its own record lists a doubt. Its barrier is out of a deeper well, in which a ligand has passed to the surface.", "r²SCAN+rVV10": -0.9, "HSE06-D3(BJ)": -0.88, "rev-vdW-DF2": -0.59, "RPBE": 0.83, "ωB97M-V": -0.66}, {"member": "hydroxylated β-Ga₂O₃(010), with 5.8 terminal OH and 5.8 bridging OH per nm²", "note": "Its value was withheld."}], "agreement": {"margin": 0.03, "all methods but RPBE": {"on_each_member's_sign": {"agree": 3, "disagree": 0}, "on_each_pair's_order": {"agree": 2, "disagree": 0, "too_close_to_tell": 1}}, "all methods": {"on_each_member's_sign": {"agree": 0, "disagree": 3}, "on_each_pair's_order": {"agree": 2, "disagree": 0, "too_close_to_tell": 1}}, "HSE06-D3(BJ) against r²SCAN+rVV10": {"on_each_member's_sign": {"agree": 3, "disagree": 0}, "on_each_pair's_order": {"agree": 3, "disagree": 0}, "mean_difference": -0.0167, "mean_absolute_difference_as_percent_of_the_mean_size": 4.5, "mean_absolute_difference_in_changes_between_members_as_percent_of_their_mean_size": 16.3}, "rev-vdW-DF2 against r²SCAN+rVV10": {"on_each_member's_sign": {"agree": 3, "disagree": 0}, "on_each_pair's_order": {"agree": 2, "disagree": 0, "too_close_to_tell": 1}, "mean_difference": 0.223, "mean_absolute_difference_as_percent_of_the_mean_size": 33.2, "mean_absolute_difference_in_changes_between_members_as_percent_of_their_mean_size": 32.7}, "RPBE against r²SCAN+rVV10": {"on_each_member's_sign": {"agree": 0, "disagree": 3}, "on_each_pair's_order": {"agree": 2, "disagree": 0, "too_close_to_tell": 1}, "mean_difference": 1.64, "mean_absolute_difference_as_percent_of_the_mean_size": 243.6, "mean_absolute_difference_in_changes_between_members_as_percent_of_their_mean_size": 36.7}}}, {"quantity": "the adsorption energy, in eV", "methods_and_checks": ["Plane-wave PAW DFT on slabs in the DFT code, with no zero-point terms. A learned potential proposed the structures, r²SCAN+rVV10 converged them, and any other method is a single point on those. This sort of step missed our check against measurements. Against 4 measured apparent activation energies, of silanes with silica's OH and of water with Al–CH₃, with zero-point terms added, r²SCAN+rVV10 was off by 0.27 eV on average (31% of their mean size), and too low in 2. On the same structures the error was 0.26 eV (30%) in HSE06-D3(BJ), 0.28 eV (33%) in rev-vdW-DF2, 0.48 eV (56%) in RPBE. Of 5 differences over 0.3 eV between those cases, r²SCAN+rVV10 had the right sign in 3, and was off by 0.45 eV (55%) on average. One reference was measured in supercritical CO₂, and one is our slope through two measured rates. No barrier of a metal precursor, or on a nitride, was checked. As a rough test of energies, one molecule's ligand exchanges in r²SCAN+rVV10 released this share of a whole cycle's measured heat, which includes the film's condensation: 72% for Al₂O₃. RPBE has no dispersion term, so can put a state that dispersion binds, as it does a large adsorbed molecule, far too high. The methods' agreement is therefore also counted without it."], "members": [{"member": "hydroxylated bixbyite In₂O₃(111), with 3.4 bridging OH per nm²", "note": "Its own record lists a doubt. Its path starts with a bond already parted, so its barrier may be only a later part's.", "r²SCAN+rVV10": -1.46, "HSE06-D3(BJ)": -1.59, "rev-vdW-DF2": -1.2, "RPBE": 0.2}, {"member": "hydroxylated rutile SnO₂(110), with 4.7 terminal OH and 4.7 bridging OH per nm²", "note": "Its own record lists a doubt. Its path starts with a bond already parted, so its barrier may be only a later part's.", "r²SCAN+rVV10": -0.69, "HSE06-D3(BJ)": -0.76, "rev-vdW-DF2": -0.51, "RPBE": 0.42}, {"member": "hydroxylated wurtzite ZnO(0001), with 5.6 bridging OH per nm²", "note": "Its own record lists a doubt. In its adsorbed state a bond of the surface's own has already changed. Its barrier is out of a deeper well, in which a ligand has passed to the surface.", "r²SCAN+rVV10": -1.07, "HSE06-D3(BJ)": -1.19, "rev-vdW-DF2": -0.77, "RPBE": 0.28, "ωB97M-V": -0.99}, {"member": "hydroxylated β-Ga₂O₃(010), with 5.8 terminal OH and 5.8 bridging OH per nm²", "note": "Its own record lists a doubt. Its path starts with a bond already parted, so its barrier may be only a later part's.", "r²SCAN+rVV10": -0.95, "HSE06-D3(BJ)": -0.92, "rev-vdW-DF2": -0.69, "RPBE": 0.57, "ωB97M-V": -1.0}], "agreement": {"margin": 0.03, "all methods but RPBE": {"on_each_member's_sign": {"agree": 4, "disagree": 0}, "on_each_pair's_order": {"agree": 5, "disagree": 0, "too_close_to_tell": 1}}, "all methods": {"on_each_member's_sign": {"agree": 0, "disagree": 4}, "on_each_pair's_order": {"agree": 4, "disagree": 1, "too_close_to_tell": 1}}, "HSE06-D3(BJ) against r²SCAN+rVV10": {"on_each_member's_sign": {"agree": 4, "disagree": 0}, "on_each_pair's_order": {"agree": 6, "disagree": 0}, "mean_difference": -0.0725, "mean_absolute_difference_as_percent_of_the_mean_size": 8.4, "mean_absolute_difference_in_changes_between_members_as_percent_of_their_mean_size": 21.8}, "rev-vdW-DF2 against r²SCAN+rVV10": {"on_each_member's_sign": {"agree": 4, "disagree": 0}, "on_each_pair's_order": {"agree": 6, "disagree": 0}, "mean_difference": 0.25, "mean_absolute_difference_as_percent_of_the_mean_size": 24.0, "mean_absolute_difference_in_changes_between_members_as_percent_of_their_mean_size": 14.8}, "ωB97M-V against r²SCAN+rVV10": {"on_each_member's_sign": {"agree": 2, "disagree": 0}, "on_each_pair's_order": {"agree": 0, "disagree": 0, "too_close_to_tell": 1}, "mean_difference": 0.015, "mean_absolute_difference_as_percent_of_the_mean_size": 6.4, "mean_absolute_difference_in_changes_between_members_as_percent_of_their_mean_size": 108.3}, "RPBE against r²SCAN+rVV10": {"on_each_member's_sign": {"agree": 0, "disagree": 4}, "on_each_pair's_order": {"agree": 5, "disagree": 1}, "mean_difference": 1.41, "mean_absolute_difference_as_percent_of_the_mean_size": 135.3, "mean_absolute_difference_in_changes_between_members_as_percent_of_their_mean_size": 74.9}}}, {"quantity": "the reaction energy, in eV", "methods_and_checks": ["Plane-wave PAW DFT on slabs in the DFT code, with no zero-point terms. A learned potential proposed the structures, r²SCAN+rVV10 converged them, and any other method is a single point on those. This sort of step missed our check against measurements. Against 4 measured apparent activation energies, of silanes with silica's OH and of water with Al–CH₃, with zero-point terms added, r²SCAN+rVV10 was off by 0.27 eV on average (31% of their mean size), and too low in 2. On the same structures the error was 0.26 eV (30%) in HSE06-D3(BJ), 0.28 eV (33%) in rev-vdW-DF2, 0.48 eV (56%) in RPBE. Of 5 differences over 0.3 eV between those cases, r²SCAN+rVV10 had the right sign in 3, and was off by 0.45 eV (55%) on average. One reference was measured in supercritical CO₂, and one is our slope through two measured rates. No barrier of a metal precursor, or on a nitride, was checked. As a rough test of energies, one molecule's ligand exchanges in r²SCAN+rVV10 released this share of a whole cycle's measured heat, which includes the film's condensation: 72% for Al₂O₃. RPBE has no dispersion term, so can put a state that dispersion binds, as it does a large adsorbed molecule, far too high. The methods' agreement is therefore also counted without it."], "members": [{"member": "hydroxylated bixbyite In₂O₃(111), with 3.4 bridging OH per nm²", "note": "Its own record lists a doubt. In RPBE another of its products lies lower. Its path starts with a bond already parted, so its barrier may be only a later part's.", "r²SCAN+rVV10": -2.21, "HSE06-D3(BJ)": -2.23, "rev-vdW-DF2": -1.82, "RPBE": -0.32}, {"member": "hydroxylated rutile SnO₂(110), with 4.7 terminal OH and 4.7 bridging OH per nm²", "note": "Its own record lists a doubt. Its path starts with a bond already parted, so its barrier may be only a later part's.", "r²SCAN+rVV10": -1.93, "HSE06-D3(BJ)": -1.95, "rev-vdW-DF2": -1.67, "RPBE": -0.69}, {"member": "hydroxylated wurtzite ZnO(0001), with 5.6 bridging OH per nm²", "note": "Its value was withheld."}, {"member": "hydroxylated β-Ga₂O₃(010), with 5.8 terminal OH and 5.8 bridging OH per nm²", "note": "Its own record lists a doubt. Its path starts with a bond already parted, so its barrier may be only a later part's.", "r²SCAN+rVV10": -1.79, "HSE06-D3(BJ)": -1.7, "rev-vdW-DF2": -1.6, "RPBE": -0.79, "ωB97M-V": -1.68}], "agreement": {"margin": 0.03, "all methods but RPBE": {"on_each_member's_sign": {"agree": 3, "disagree": 0}, "on_each_pair's_order": {"agree": 3, "disagree": 0}}, "all methods": {"on_each_member's_sign": {"agree": 3, "disagree": 0}, "on_each_pair's_order": {"agree": 0, "disagree": 3}}, "HSE06-D3(BJ) against r²SCAN+rVV10": {"on_each_member's_sign": {"agree": 3, "disagree": 0}, "on_each_pair's_order": {"agree": 3, "disagree": 0}, "mean_difference": 0.0167, "mean_absolute_difference_as_percent_of_the_mean_size": 2.2, "mean_absolute_difference_in_changes_between_members_as_percent_of_their_mean_size": 26.2}, "rev-vdW-DF2 against r²SCAN+rVV10": {"on_each_member's_sign": {"agree": 3, "disagree": 0}, "on_each_pair's_order": {"agree": 3, "disagree": 0}, "mean_difference": 0.28, "mean_absolute_difference_as_percent_of_the_mean_size": 14.2, "mean_absolute_difference_in_changes_between_members_as_percent_of_their_mean_size": 47.6}, "RPBE against r²SCAN+rVV10": {"on_each_member's_sign": {"agree": 3, "disagree": 0}, "on_each_pair's_order": {"agree": 0, "disagree": 3}, "mean_difference": 1.38, "mean_absolute_difference_as_percent_of_the_mean_size": 69.6, "mean_absolute_difference_in_changes_between_members_as_percent_of_their_mean_size": 211.9}}}]}